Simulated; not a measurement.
{"formula": "FeRh2Cu", "space_group": "Fm-3m", "property": "optical response and colour of a metal", "method": {"name": "r²SCAN", "program": "dft", "known_error": "In our tests on 21 metals, its reflectance near 633 nm missed the measured one by 4 percentage points in the median, but by 19 to 28 in copper, TiN and AuAl₂, and in an earlier test by 38 in VN."}, "notes": ["The spectrum is that of independent particles, without local fields or spin–orbit coupling. The free electrons' damping isn't calculated, but taken as 0.1 eV. The transitions between bands are smeared by 0.1 eV, and their lifetimes, which would smooth peaks and dips, are left out.", "A reflectance is a flat surface's at normal incidence, and the colour is that of its mirror reflection in daylight. They and ε are means over polarisations. The film is free-standing and has that mean ε, and the sunlight is AM1.5G. The sphere is far smaller than the wavelength, and a value for a range is a mean over photon energy.", "The lowest plasmon is taken as the first energy at which ε₁ rises through zero with an ε₂ under 2, or under 5 if that zero is sharp. The strongest peak of energy loss can lie far higher. Over 8 eV ε₁ often grazes zero, so the plasmon can be many eV wide, and another zero could have counted. Its energy hasn't been tested against measurement.", "The remaining notes are on the crystal's structure and ground state.", "r²SCAN puts the magnetic metals Cr, Fe and Co too low in energy beside many of their compounds, so one that has been made can seem unstable, most of all where that element is among its competing phases.", "r²SCAN can give a metal moments that are too large, or that the real one lacks, and can choose the wrong order."], "caution": "Some of these results are doubtful; see the notes after them.", "values": {"unscreened_plasma_energy_of_free_electrons_eV": 3.06, "polarisation_of_plasmon_and_onset": "in the direction in which the crystal conducts best", "lowest_plasmon_eV": 8.47, "interband_onset_eV": null, "reflectance_percent": {"450 nm": 66, "550 nm": 66, "633 nm": 65, "650 nm": 64}, "permittivity_at_633_nm": {"ε1": -6.3, "ε2": 33}, "interband_ε2": {"0.5 eV": 116, "0.75 eV": 78, "1 eV": 52, "1.25 eV": 47, "1.5 eV": 39, "2 eV": 33, "3 eV": 16, "5 eV": 6.4}, "plasmonic_quality_−ε1/ε2_at_633_nm": 0.19, "colour_CIELAB": {"L*": 85, "a*": 0, "b*": 0, "C*": 0}, "sunlight_absorbed_by_an_opaque_piece_percent": 32, "daylight_through_a_10_nm_film_percent": 14, "width_of_hyperbolic_range_eV": null, "absorption_of_a_small_sphere_in_water_um2_per_um3": {"400 to 700 nm": 11, "700 to 1350 nm": 3.4}, "mean_interband_ε2_from_800_to_2500_nm": 62}, "structure": {"cell": {"a": 5.921}, "sites": [["Fe", "4a", 0, 0, 0], ["Rh", "8c", 0.25, 0.25, 0.25], ["Cu", "4b", 0.5, 0.5, 0.5]], "relaxed_in": "r²SCAN", "starting_structure": "a calculated one from the Alexandria database"}, "ground_state": {"method": "r²SCAN", "program": "dft", "energy_above_hull_meV_per_atom": 53, "magnetic_order": "antiferromagnetic"}, "notes_on_the_results": {"notes": ["The free electrons' plasma energy is 3.06 eV (3.3 at 35° from a, 3.3 at 45° from b and 2.5 at 55° from a). The plasmon is given for light polarised in the direction in which the crystal conducts best. With the transitions between bands, the lowest plasmon lies at 8.47 eV, where that polarisation's ε₁ rises through zero and ε₂, with the free electrons' part, is 1.8.", "For light polarised in the direction in which the crystal conducts best, the ε₂ of the transitions between bands is already over 1 at 0.3 eV, the lowest energy that is looked at, so no onset is given. A clear window, in which it stays under 1 just above the plasmon, is looked for only where the plasmon lies under 5 eV.", "At 633 nm, depending on the polarisation, the reflectance runs from 64 to 67%, a contrast of 3 points.", "The absorption of a small sphere of it in water has no strong, clear peak between 0.5 and 5 eV, but rises to 84 μm² per μm³ by 5 eV. The sphere's plasmon needs ε₁ near −3.5 and a small ε₂.", "From 0.85 eV to 1.17 eV, ε₁ is negative for one polarisation and positive for another, and that is the widest of several such stretches. But to count as hyperbolic it has to be larger in size than ε₂ in both, and no such range is 0.05 eV wide. Within that stretch it comes nearest at 1.04 eV, where ε is −22 + 45i at 45° from c and 10 + 64i at 55° from c.", "r²SCAN puts the filled d bands of Cu too high, so any transitions from them begin too low, in a true metal by some tenths of an eV. These are the figures of the magnetic order that is given, and can change much with that order. The plasma energy and colour can be far off if the moments are false. Its magnetic order, with its orbitals, has less symmetry than the structure, and so adds to any difference between polarisations. Domains, or warmth, would average that part out.", "The order of its spins splits polarisations that the structure makes alike, so its contrast between polarisations and any hyperbolic range may owe something to that order, and aren't given as values.", "The remaining notes are on the crystal's structure and ground state.", "In its magnetic order, a distortion shifts atoms by up to 0.03 Å, which is averaged out in the structure that is given.", "The ground state leaves out spin–orbit coupling, which is strong on Rh, and can change or remove the moments, and with them the order and any gap."]}, "run_times": {"this_property": ["r²SCAN single point with independent-particle optics (16 atoms, 1,024 k-points, 266 bands, k·p interpolation between the k-points, spin-polarised): 4.3 min on 16 vCPUs (AMD EPYC)."]}}